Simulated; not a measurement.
{"step": "ZrCpCl3* + Al* → ZrCpCl2* + AlCl*", "abbreviations": {"Cp": "cyclopentadienyl, C5H5"}, "face": "D0₂₃-ZrAl₃(110)", "about": "Part of a network of reactions for the thermal atomic layer deposition of ZrAl3 on itself. The slab was cut from the crystal at rev-vdW-DF2's lattice (a = 4.007, c = 17.296 Å), and is 8.6 Å thick, with its lowest 57% of atoms held and Al outermost. In rev-vdW-DF2 it had the lowest surface energy of 26 endings of 5 low-index faces that aren't polar, each in its smallest cell, at chemical potentials midway between those of the film's equilibria with its two neighbouring solids. In rev-vdW-DF2's tests of this slab with Cl, CO and an adatom, a finer k-mesh than the energies' moved an energy of adsorption by up to 0.03 eV (1.9%), a wider cell (where the site was the same) by 0.01 eV (0.7%), and more held layers by 0.05 eV (3.6%), where the percentages are of those energies' mean size. The film is taken to be this form of the crystal, though it may grow in another, or be amorphous.", "method": "Plane-wave PAW DFT in our DFT code. rev-vdW-DF2 made the structures and vibrations, from starts that learned potentials proposed, and r²SCAN+rVV10, optB88-vdW and RPBE are single points on those structures. optB88-vdW is close kin to rev-vdW-DF2, so their agreement shows little, and RPBE has no dispersion, so it binds large fragments too weakly. A star marks what is adsorbed. Each fragment is alone in its cell on a clean face, where a film that grows is crowded and rough. Energies are electronic, with no zero-point energy unless they say so. The slab is Al110Zr30, with its lowest 80 atoms held, in a cell of 2.45 nm² by 27.5 Å, with a dipole correction. Its k-mesh is 2×2 shifted for structures and 2×2 shifted for energies, which are extrapolated from a Gaussian smearing of 0.2 eV. Each energy had a search for lower electronic states. rev-vdW-DF2's also tested for a magnet, and the other methods have spin only where it found one. Wavenumbers are with the slab held still, so by the reduced mass the stretch of a bond to one of its atoms is too low, by up to about half where that atom is much the lighter. Reactants and products are each at their lowest found, and apart, from runs that aren't among those timed here. For a metal complex that any cycle doses, a whole silane, H2, O2, O3 and N2O, that is only among the forms in which it lands from the gas. Atoms count as bonded within 1.22 times the sum of their covalent radii plus 0.1 Å, and hollows of different stacking aren't told apart.", "search": "The learned potential PET-MAD began 18 scans and 40 guesses with the bonds half made, and refined the lowest, which it also tried at 24 other places. Another learned potential climbed from 32 copies of the lowest tops. DFT tried 3 of the lowest paths, and a lower one may exist. Moves between sites and conformers are taken to be faster than the step. One calculator jumped between all these structures, which is the likely cause of any warning on its trajectory's energy.", "known_errors": ["Against 15 barriers of small molecules on Ru, Rh, Ir and NiAl, derived from measurements (three are those of functionals that match molecular beams, one of them RPBE), the mean absolute error was 0.41 eV (46% of the mean size) in rev-vdW-DF2, 0.50 (55%) in r²SCAN+rVV10, 0.35 (39%) in optB88-vdW and 0.16 (18%) in RPBE. On average rev-vdW-DF2 put the 7 from the gas 0.56 eV (77%) too low, the 5 splittings on the surface 0.29 eV (31%) too low and the 3 recombinations 0.28 eV (22%) too high. In rev-vdW-DF2, 29 differences between them of over 0.2 eV (0.87 on average) were 58% off, and 86% had the right sign. So rev-vdW-DF2 missed our pass mark (0.2 eV and 25%, with differences under 50% off and 85% right in sign). RPBE met it. Trends between faces are barely tested. No measured case had a halogen, a precursor or a large ligand, or was on Mo or a silicide.", "In all 26 whole reactions that were checked against tabulated enthalpies (of metal halides, carbonyls and RuO₄), all four methods put the way from the gaseous precursor to the film too far uphill, by a mean 1.6 to 1.9 eV a molecule (47% to 57% of the mean size). Their spread doesn't show this error, and how it's shared among the steps is unknown.", "A random 162 steps were searched again on PET-MAD alone, about three times as hard and from another seed. In rev-vdW-DF2 its top was over 0.1 eV lower (about 14% of a typical barrier) in 24, and that much higher in 11. Only 10 of the lower ones were converged saddles that lead to the products, and those were at most 0.5 eV lower.", "As a test of the program alone, VASP made r²SCAN+rVV10 single points on the same structures for 1099 steps of smaller fragments without spin. Its barriers differed from our DFT code's by a mean 0.004 eV (0.6% of their mean size), and by at most 0.03."], "outcome": "The top is a saddle that was converged on DFT's forces, with a negative curvature along its mode. DFT relaxations from its two sides gave the structures before and after it. Those could stop at 0.05 eV/Å, so either may be a shelf and no true minimum.", "top_above_the_reactants_eV": {"rev-vdW-DF2": 0.58, "r²SCAN+rVV10": 0.67, "optB88-vdW": 0.58, "RPBE": 0.59, "range": "0.09 eV, 15% of their mean size (0.09 eV without RPBE)"}, "reaction_energy_eV": {"rev-vdW-DF2": -0.16, "r²SCAN+rVV10": -0.23, "optB88-vdW": -0.14, "RPBE": -0.41, "range": "0.27 eV, 115% of their mean size (0.09 eV without RPBE)", "signs": "agree"}, "rates": {"about": "By transition-state theory, at kT/h over the highest in free energy of the top and the two sides, with no tunnelling, diffusion or count of equivalent paths. Where two fragments meet, a constant is per site, and is to be multiplied by both coverages. The adsorbate's atoms vibrate harmonically on a rigid slab, with imaginary modes and those under 50 cm⁻¹ raised to that, which understates the entropy of what is loosely bound.", "°C": [200, 300, 400], "forward": {"rev-vdW-DF2_zero_point_change_to_the_top_eV": -0.02, "rev-vdW-DF2_prefactor_over_the_top_at_300_°C_per_s": "5.1e+12", "log10_rate_constant_per_s": {"rev-vdW-DF2": [6.6, 7.7, 8.5], "r²SCAN+rVV10": [5.7, 7.0, 7.8], "optB88-vdW": [6.7, 7.7, 8.5], "RPBE": [6.6, 7.7, 8.5], "range": [1.0, 0.7, 0.7], "range_without_RPBE": [1.0, 0.7, 0.7]}}, "backward": {"rev-vdW-DF2_zero_point_change_to_the_top_eV": -0.02, "rev-vdW-DF2_prefactor_over_the_top_at_300_°C_per_s": "1.3e+12", "log10_rate_constant_per_s": {"rev-vdW-DF2": [4.3, 5.7, 6.7], "r²SCAN+rVV10": [2.7, 4.3, 5.5], "optB88-vdW": [4.6, 5.9, 6.8], "RPBE": [1.6, 3.5, 4.8], "range": [3.0, 2.4, 2.0], "range_without_RPBE": [1.9, 1.6, 1.3]}}}, "in_rev-vdW-DF2": {"apart": {"ZrCpCl3*": "Zr to 4 Al and 1 Zr; Cl to 1 Al (×3)", "Al*": "Al to 5 Al", "AlCl*": "Al to 5 Al", "ZrCpCl2*": "Zr to 5 Al; Cl to 1 Al (×2)"}, "along_the_path": {"before": {"eV_against_the_top_on_the_structures_mesh": -0.24, "parting_Zr1–Cl14_Å": 2.62, "forming_Cl14–Al15_Å": 3.37, "bonded": "Zr to 4 Al and 1 Zr; Cl to 1 Al (×3); Al to 5 Al"}, "top": {"eV_against_the_top_on_the_structures_mesh": 0.0, "parting_Zr1–Cl14_Å": 3.39, "forming_Cl14–Al15_Å": 2.74, "bonded": "Zr to 4 Al and 1 Zr; Cl to 1 Al (×3); Al to 5 Al"}, "after": {"eV_against_the_top_on_the_structures_mesh": -0.66, "parting_Zr1–Cl14_Å": 5.7, "forming_Cl14–Al15_Å": 2.15, "bonded": "Zr to 4 Al and 1 Zr; Cl to 1 Al (×2); Al to 5 Al"}}, "at_the_top": {"bonds_to_the_slab_Å": {"Zr1–Al(s)": [3.15, 3.23, 3.27, 3.31], "Zr1–Zr(s)": [3.26], "Cl12–Al(s)": [2.42], "Cl13–Al(s)": [2.37], "Cl14–Al(s)": [2.33], "Al15–Al(s)": [2.67, 2.68, 2.74, 3.0, 3.02]}, "own_bonds_Å": {"Zr1–C2": 2.57, "Zr1–C4": 2.55, "C2–C4": 1.42, "Zr1–C6": 2.49, "C4–C6": 1.43, "Zr1–C8": 2.5, "C6–C8": 1.42, "Zr1–C10": 2.54, "C2–C10": 1.42, "C8–C10": 1.42, "Zr1–Cl12": 2.56, "Zr1–Cl13": 2.55, "Cl14–Al15": 2.74}, "bader_charge_e": -0.98, "bader_charges_e": {"Zr1": 1.63, "C2": -0.12, "C4": -0.18, "C6": -0.18, "C8": -0.14, "C10": -0.13, "Cl12": -0.77, "Cl13": -0.77, "Cl14": -0.85, "Al15": 0.23}, "work_function_eV": {"clean": 4.21, "with_it": 4.08}, "d_band_centre_of_the_bonded_atoms_when_clean_eV": 1.24, "largest_move_of_a_slab_atom_Å": 0.36, "wavenumbers_cm-1": "91i 36 48 59 64 81 84 106 122 139 146 154 180 199 200 226 237 247 275 287 305 587 590 785 796 804 827 828 877 898 999 1007 1049 1057 1120 1244 1352 1362 1420 1426 3108 3124 3133 3151 3170", "structure_Å": "Zr1 0.00 0.00 1.83; C2 -0.14 -1.99 3.44; H3 -1.02 -2.64 3.41; C4 1.04 -2.17 2.68; H5 1.27 -3.03 2.06; C6 1.92 -1.09 2.98; H7 2.91 -0.94 2.57; C8 1.28 -0.27 3.96; H9 1.69 0.63 4.40; C10 0.00 -0.82 4.23; H11 -0.74 -0.40 4.90; Cl12 -0.66 2.41 2.41; Cl13 -2.49 -0.48 2.11; Cl14 2.62 2.09 2.34; Al15 5.07 2.33 1.13; Zr(s) 0.13 0.35 -1.41; Al(s) -0.10 2.82 0.10; Al(s) 2.40 1.41 0.12; Al(s) 0.15 -2.33 -0.29; Al(s) -2.35 -0.82 -0.23; Al(s) 4.70 2.45 -1.50; Al(s) 4.85 -0.10 0.04; Al(s) 7.07 3.59 -0.26; Al(s) 4.64 5.00 -0.22"}}, "notes": ["Whatever has over nine atoms other than H is in a wider cell than the rest. Each energy is taken against its own cell's clean slab."], "run_times": ["a search for a fragment's poses with the learned potential PET-MAD (154 atoms): 2,607 s on 16 vCPUs (Intel Xeon).", "a search for a step's saddles with the learned potential PET-MAD (155 atoms): 3,127 s on 16 vCPUs (Intel Xeon).", "rev-vdW-DF2 search for a saddle and its ends in our DFT code, with the learned potential PET-MAD choosing the steps, 2 runs (155 atoms): 2,376 to 3,853 s each on 16 vCPUs (Intel Xeon).", "rev-vdW-DF2 relaxation of a slab in our DFT code (140 atoms): 65 s on 16 vCPUs (AMD EPYC).", "rev-vdW-DF2 single point on a slab in our DFT code, with a search for lower electronic states, 3 runs (140 to 155 atoms): 54 to 376 s each on 16 vCPUs (AMD EPYC).", "r²SCAN+rVV10 single point on a slab in our DFT code, with a search for lower electronic states, 2 runs (140 to 155 atoms): 318 to 602 s each on 16 vCPUs (Intel Xeon).", "optB88-vdW single point on a slab in our DFT code, with a search for lower electronic states, 2 runs (140 to 155 atoms): 87 to 199 s each on 16 vCPUs (Intel Xeon).", "RPBE single point on a slab in our DFT code, with a search for lower electronic states, 2 runs (140 to 155 atoms): 33 to 68 s each on 16 vCPUs (AMD EPYC, Intel Xeon).", "searches for saddles and their ends with a learned potential, and not DFT (155 atoms): 34 s on one shared H100.", "rev-vdW-DF2 force constants of an adsorbate by finite differences in our DFT code, 3 runs (155 atoms): 1,018 to 1,512 s each on 16 vCPUs (AMD EPYC, Intel Xeon)."]}